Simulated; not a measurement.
{"formula": "Cs2TiI5Br", "space_group": "I4mm", "property": "refractive index and optical absorption", "method": {"name": "r²SCAN+rVV10 by independent particles, moved to HSE06's gap, without excitons, local fields, phonons or spin–orbit coupling", "program": "dft", "known_error": "In our tests on 54 crystals with direct gaps over 1.2 eV, it missed the refractive index measured below the gap by 3% on average, while Abbe numbers were about a quarter too high, and absorption near the edge was often only half the measured."}, "notes": ["If p, d or f levels of I form a band edge, spin–orbit coupling mixes them, which can brighten a weak or forbidden transition, though not one that parity forbids.", "The onsets share the error of HSE06's gap. We have no test on such crystals, and in our tests on other compounds of early transition metals HSE06 was usually wider than the measured gap, mostly an edge of absorption, by 0.4 to 1.0 eV.", "Coordinates of k are in the reciprocal axes of the conventional cell.", "The remaining notes are on the crystal's structure and ground state.", "With spin–orbit coupling a gap in r²SCAN+rVV10 is usually too narrow, so it needn't be nearer the real one than the gap without."], "caution": "Some of these results are doubtful; see the notes after them.", "structure": {"cell": {"a": 8.033, "c": 11.206}, "sites": [["Cs", "4b", 0, 0.5, 0], ["Ti", "2a", 0, 0, 0.2446], ["I", "2a", 0, 0, 0.4915], ["I", "8c", 0.2434, 0.2434, 0.2499], ["Br", "2a", 0, 0, 0.0226]], "relaxed_in": "r²SCAN+rVV10", "starting_structure": "a calculated one from the Alexandria database"}, "values": {"refractive_index_at_long_wavelengths": 2.25, "electronic_permittivity": 5.08, "refractive_index_at_589_nm": 2.96, "refractive_index_at_589_nm_by_polarisation": {"across c": 3.12, "along c": 2.61}, "birefringence_at_long_wavelengths": 0.061, "birefringence_at_589_nm": 0.516, "abbe_number": null, "onset_of_direct_absorption_at_1_per_μm_eV": 1.88, "onset_above_band_gap_eV": 0.13, "onset_of_direct_absorption_at_10_per_μm_eV": 2.18, "direct_absorption_at_589_nm_per_μm": 6.5, "efficiency_of_an_ideal_solar_cell_0.5_μm_thick_by_direct_absorption_percent": 23.9}, "ground_state": {"method": "r²SCAN+rVV10", "program": "dft", "energy_above_hull_meV_per_atom": 4, "magnetic_order": "none"}, "notes_on_the_results": {"notes": ["Every transition is moved up by 0.77 eV, which makes the least direct gap 1.79 eV, as in HSE06. The band gap in HSE06 is 1.75 eV, and without phonons nothing is absorbed between the two.", "The transition across r²SCAN+rVV10's least direct gap, at the zone-boundary point k = (0, 0, 1), is forbidden or nearly so: its Kane energy 2|p|²/m is under 0.01 eV. The first transition at that point whose mean Kane energy is 1 eV or more lies 0.53 eV higher.", "The polarisations' onsets lie close together: their spread, from where one reaches 1 per μm to where all do, is 0.01 eV.", "Up to 9 eV, the mean ε₂, smoothed by 0.1 eV, has peaks of 6.1 at 2.3 eV, 3.8 at 3.8 eV and 2.5 at 5.6 eV.", "Light of 589 nm lies above the direct gap, so the index there is the real part of a complex one, which we haven't tested and which can change fast with the wavelength. The mean index doesn't rise from 656 nm to 486, where it is 2.81 and 2.03, so it has no Abbe number.", "Sunlight (AM1.5G) offers 21.1 mA/cm² above the band gap of 1.75 eV, of which a film 500 nm thick on a mirror, with no reflection at its front, absorbs 17.9. With only the radiative loss of a perfect absorber with that gap, a film's efficiency would be 23.9%.", "Spin–orbit coupling, which is left out, narrows the least direct gap by 0.24 eV, and may move the onsets by as much. The absorption at 589 nm could then be much stronger.", "The remaining notes are on the crystal's structure and ground state.", "At its size, the gap in r²SCAN+rVV10 is typically 20 to 40% too narrow, by our tests, and can be under half the real one."]}, "run_times": {"this_property": ["HSE06 single point with band energies (9 atoms, 75 k-points, bands at 4 k-points): 49 s on 16 vCPUs (Intel Xeon).", "r²SCAN+rVV10 single point with independent-particle optics (9 atoms, 5×5×5 k-mesh, 127 bands, k·p interpolation between the k-points): 1.7 min on 4 vCPUs (Intel Xeon).", "r²SCAN+rVV10 single point with independent-particle optics (9 atoms, 5×5×5 k-mesh, 1 k-point for the optics, 22 empty bands): 60 s on 4 vCPUs (Intel Xeon).", "Together these used 24 vCPU-minutes."]}}